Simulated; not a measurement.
{"series": "The hops that limit the travel of guests between the sites in rhombohedral LaAlO3, at the charge 0", "what_changes": "the guest", "about": "These values are gathered from the members' own records, and the series may have further members that aren't given here. A pair of members is compared in the methods that have both. The methods disagree on it if two put it in opposite orders, each by more than any stated margin, and it's otherwise too close to tell if one is within that margin. Signs are counted likewise. A percentage is null where the mean size is within the margin. Agreement between methods doesn't show that they're right.", "quantities": [{"quantity": "the migration volume, in Å³", "methods_and_checks": ["Plane-wave PAW DFT, from supercells' stresses, with each method on its own lattice. This kind missed its check against measurements. The main methods missed five measured migration volumes, all small, by 93% of their mean size on average. Only one was in a host with a gap, germanium, where r²SCAN has the right sign but over twice the size. No saddle's anisotropy was checked. A migration volume can depend on the supercell's size, mostly in oxides and Ge. In r²SCAN a larger supercell changed 13 of 77 migration volumes by over 10% and 0.5 Å³, with a median of 19% among those. Ten of them were among the 32 in oxides, and two among the five in Ge."], "members": [{"member": "an interstitial Ar"}, {"member": "an interstitial Co", "note": "This volume probably depends on the supercell."}, {"member": "an interstitial Fe", "note": "By the search, a change of spin on the way could lower the barrier. This volume probably depends on the supercell."}, {"member": "an interstitial Ge"}, {"member": "an interstitial He", "note": "This volume probably depends on the supercell."}, {"member": "an interstitial Mn"}, {"member": "an interstitial Pd", "note": "This volume depends on the supercell, as a larger one changed it by -0.6 Å³ in r²SCAN, or 5% of the host's volume per atom."}, {"member": "an interstitial Pt", "note": "This volume probably depends on the supercell.", "HSE06": 0.0}, {"member": "an interstitial Si", "note": "The atom that moves most is O. This volume probably depends on the supercell."}]}]}